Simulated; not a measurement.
{"title": "A matched pair for the selective deposition of Mo: MoO₂Cl₂, with Si(nPr)(OMe)₃ as the inhibitor, on oxidised TiN and on HfO₂", "precursor": "MoO₂Cl₂ [dichlorodioxomolybdenum]", "inhibitor": "Si(nPr)(OMe)₃ [trimethoxy(propyl)silane]", "co-reactant": "H₂ [hydrogen]", "series": ["Selective deposition: MoO₂Cl₂ [dichlorodioxomolybdenum], after Si(nPr)(OMe)₃ [trimethoxy(propyl)silane], on two surfaces. The first is each member in turn, and the second is amorphous HfO₂ with 6.7 OH per nm²", "Selective deposition: MoO₂Cl₂ [dichlorodioxomolybdenum], after each inhibitor, on two surfaces. The first is TiN(111), with a full layer of O in the places of the next N, and H on one O in three, and the second is amorphous HfO₂ with 6.7 OH per nm²"], "method": "Plane-wave PAW DFT, on periodic slabs. Learned potentials quenched any glass and proposed the poses and paths, and r²SCAN+rVV10 refined the lowest, so it gives the structures, bond lengths and charges. The other functionals' energies are single points on those structures, with hybrids only where the slab has a gap. A lower pose or path may exist, and only a few sorts of first reaction were searched. On a layer those were up to three sorts at what is left of the surface, and one attack on the inhibitor.", "known_errors": "Such calculations failed our test of whether they predict a measured selectivity. A kinetic rule, which we fixed beforehand, turned their energies into a call of growth on one surface, on the other, or with no selectivity. It was right for 22 of 50 published cases (44%), where always saying “no selectivity” is right for 25. Of the 25 selective cases it got 6 and had 3 backwards, and it called 9 of the other 25 selective. Where all the functionals agreed it was right for 19 of 38. On 24 further cases it got 11, as does that same guess. This tests the slabs, the energies and that rule together, and says nothing of any one energy's accuracy. The simpler comparisons of rates that are given here weren't tested themselves, and neither they nor the methods' agreement should be read as a forecast of whether or where a film grows. Each surface is one small, ideal patch, which is taken to stay as it is. A rate is that of the most reactive site that was found, however scarce, so a face with few such sites can seem as reactive as one with many. Steps, grain boundaries, dirt, later reactions, the precursor's decomposition in the gas and the growth of nuclei are left out, so a ratio of first steps' rates isn't a film's selectivity. This method's transition states missed our check against measurements: r²SCAN+rVV10 put 18 of 19, mostly of small molecules on silicon and metals, lower against the gas than experiments do, and was off by 0.38 eV on average (76% of their mean size, or 3.7 decades in a rate at 250 °C), and rev-vdW-DF2 by 0.30 eV (59%). A second check judged r²SCAN+rVV10's mean errors by pass marks that we fixed beforehand. Its measurements are mostly of small molecules, and its desorptions mostly of weakly bound ones, near 200 K. The 55 free-energy barriers to desorption from metals were 22% off, mostly too high, which passes, but is no better than guessing one value for all (rev-vdW-DF2 was 30% off, mostly too low, and misses). Without Au and Ag r²SCAN+rVV10's error is 32%, which would miss. The 31 on bare oxides and graphite were 18% off, which passes (rev-vdW-DF2 was 29% off, and misses). The 20 prefactors of desorption were 1.5 decades off, mostly too high, which only just passes, but is no better than guessing one value for all. The 16 free-energy barriers to a first reaction on metals were 26% off, mostly too low, which misses (rev-vdW-DF2 was 26% off, mostly too low, and misses). The 14 free-energy barriers to a layer's decomposition on metals were 51% off, mostly too high, which misses, and is no better than guessing one value for all (rev-vdW-DF2 was 50% off, and misses). The worst was four times too high, in a perfect layer that left its fragments no free site, and 3 more layers gave no value. The 10 chances that a precursor reacts at a collision were 4.2 decades off, too high in 8, which misses, and is no better than guessing one value for all (rev-vdW-DF2 was 4.0 decades off, too high in 8, and misses). About half of those references are our estimates from the dose that saturates a face, whereas the calculation is for its best site. The 12 chances that H₂ or CH₄ reacts at a collision with a metal were 1.6 decades off, too high in 12, which passes (rev-vdW-DF2 was 1.0 decades off, too high in 10, and passes). The 43 full layers' densities were 27% off, which misses. On metals the outcome was right for 42 of 43 molecules that react on heating, and 18 of 27 that leave whole, which misses. Another 5 of its slowest cases hadn't ended. No rate was checked for a precursor of Mo, Ru or Hf, on a native oxide, or for any precursor on a layer. Our oxidised TiN ends in a closed, ordered layer, in which each O is bonded to three Ti, with no terminal OH or open Ti. In r²SCAN+rVV10 at 250 °C, eight inhibitors reacted 3 to 26 decades more slowly on it than on our amorphous TiO₂, so a real, disordered oxide on TiN may be far more reactive.", "definitions": "Energies are electronic ones, in eV, with no zero-point term. A binding energy, a top and a reaction energy count from the surface and the molecule apart, and are negative where they lie lower. A reaction's top is its highest saddle, or what stands in for one, and its products may lie higher still. Its barrier is that top above the whole molecule's bound state, as it's given. No barrier was searched between that state and the gas or a path's start, so the desorption barrier is taken as the binding's size. A reaction's values are those of the site where its path was followed, and its product may lie lower at another. A table of the fastest reaction's rates takes each method's own fastest at each temperature. But on a layer each reaction's way in from the gas was followed too, and gives the top where it's the harder step. A layer's loss counts from the intact layer, with any co-reactant apart. It's that of one of the better-held molecules, so a weaker one may go sooner, and the last ones later. A method that has no value for it is given r²SCAN+rVV10's in the fates. Those and the uptakes are a freshly dosed layer's, before any co-reactant. A star marks what is bound to the surface, and ·H a molecule or ligand that has taken up a hydrogen.", "rates": {"about": "Rates are by transition-state theory, from each named method's energies on r²SCAN+rVV10's structures, with a value for each temperature. The spread is the range of the methods' logarithms. rev-vdW-DF2 and optB88-vdW are close kin, so their agreement shows little. Gases are ideal, with their translation, rigid rotation, symmetry number and spin. Calculated vibrations are r²SCAN+rVV10's harmonic ones, of the whole molecule and of the surface's light atoms that it engages. A small imaginary one counts as real, and any under 50 cm⁻¹ is raised to that. Vibrations from the clean face are r²SCAN+rVV10's harmonic ones for the same sort of state without the inhibitor, so they leave out any entropy that crowding takes. Estimated vibrations come from a rule of ours, which turns a gas's rigid motions into soft vibrations and is fitted to calculated ones, so their prefactors are only typical ones. On 919 calculated states, most of them outside that fit, it misses the free energy's thermal part by 12% on average (about 13-fold in a rate at 280 °C), and by far more with bulky ligands, so it's shifted to match a like calculated state where there is one. Every site is taken to cover 0.2 nm², to match the calculated one, to ignore its neighbours and to trap each molecule that strikes it while it's empty. Desorption follows from that by detailed balance. “At once” marks a constant over kT/h, about 10¹³ s⁻¹, where this theory fails and no spread is given. A reaction's rate is how fast an unreacted site is converted for good, if that were its only reaction. A product can fall back until its by-product leaves, or until a further step uses it up, which is assumed to take a second. Only the time that a site spends unreacted is counted, so a rate can exceed that step's. A layer's group that leaves as a molecule counts as lost only once it's in the gas. The rate includes the wait for a molecule, so it can't exceed the collisions, and methods that all reach that limit may still differ on the barrier. Tunnelling, other conformers and a weakly bound molecule's free gliding are left out, so the spread isn't the whole error. These are single steps on an ideal face, and not rates of growth.", "celsius": [250, 400, 550], "pressures_Pa": {"precursor": 10, "inhibitor": 100, "co-reactant": 100}}, "surfaces": {"oxidised TiN": {"is": "TiN(111), with a full layer of O in the places of the next N, and H on one O in three", "note": "The full, ordered layer is an idealised ending.", "work_function_eV": {"r²SCAN+rVV10": 3.53}}, "HfO₂": {"is": "amorphous HfO₂ with 6.7 OH per nm²", "note": "This is one patch of 1.2 nm² of one glass, whose sites differ from each other and from other patches'.", "slab's_band_edges_from_the_vacuum_eV": {"r²SCAN+rVV10": {"highest_filled": -5.69, "lowest_empty": -1.4}, "HSE06-D3(BJ)": {"highest_filled": -6.39, "lowest_empty": -1.07}}}}, "precursor_on_the_clean_surfaces": {"oxidised TiN": {"cell": "0.93 nm², 112 atoms before the gas, 3×3 k-points and 540 eV", "doubts": ["Some of these results are doubtful; see the notes after them."], "whole_molecule": {"held_by": "its charge, as an ion, with 2 hydrogen bonds between its O and the face's H and 1 hydrogen bond between its Cl and the face's H", "shortest_distances_Å": {"its O to the face's H": 1.49, "its Cl to the face's H": 2.03}, "its_most_stretched_bond": "Mo–Cl, by 4%", "bader_charge_of_the_bound_molecule_e": -0.54, "binding_energy_eV": {"r²SCAN+rVV10": -1.23, "rev-vdW-DF2": -0.96, "optB88-vdW": -1.12, "spread": "0.27 eV (22%)"}, "vibrations": "calculated", "desorption": {"log10_prefactor_per_second_at_400_C": 17.3, "log10_rate_constant_per_second": {"r²SCAN+rVV10": [5.5, 8.1, 9.8], "rev-vdW-DF2": [8.1, 10.1, 11.4], "optB88-vdW": [6.6, 9.0, 10.5], "spread": [2.6, 2.0, 1.6]}}}, "fastest_reaction_by_r²SCAN+rVV10_at_400_C": {"equation": "O–H* + MoO₂Cl₂ → O–MoO₂Cl* + HCl", "sort": "exchange of its Cl with the face's O–H", "lengths_at_its_top_Å": {"O–H, parting": 1.56, "H–Cl, forming": 1.35, "Mo–O, forming": 1.94}, "reaction_energy_with_the_by_product_in_the_gas_eV": {"r²SCAN+rVV10": -0.31, "rev-vdW-DF2": -0.23, "optB88-vdW": -0.36, "spread": "0.13 eV (42%)"}, "desorption_barrier_of_the_by_product_eV": {"r²SCAN+rVV10": 0.49, "rev-vdW-DF2": 0.47, "optB88-vdW": 0.51, "spread": "0.04 eV (8%)"}, "vibrations": "calculated", "log10_prefactor_per_second_at_400_C": 12.8}, "other_reactions": [{"equation": "O–H* + MoO₂Cl₂ → O–MoOCl₂(OH)* (one of its paths)", "r²SCAN+rVV10": {"reaction_energy_eV": -1.49}, "notes_on_the_results": {"doubts": ["At 400 °C its product mostly falls back."]}}, {"equation": "O–H* + MoO₂Cl₂ → O–MoOCl₂(OH)* (one of its paths)", "doubts": ["Some of these results are doubtful; see the notes after them."], "r²SCAN+rVV10": {"reaction_energy_eV": -1.69}, "notes_on_the_results": {"doubts": ["At 400 °C its product mostly falls back.", "One of its bonds parts where no saddle was located, so its saddle is that of another stage."]}}], "notes_on_the_results": {"doubts": ["The bound molecule is an ion, with a Bader charge of -0.5 e and no bond to the face. Its periodic images repel it, so a lone one would bind more strongly."]}}, "HfO₂": {"doubts": ["Some of these results are doubtful; see the notes after them."], "whole_molecule": {"held_by": "2 bonds between its Mo and the face's O, 1 bond between its O and the face's Hf, 1 hydrogen bond between its Cl and the face's H and 1 hydrogen bond between its O and the face's H", "shortest_distances_Å": {"its Mo to the face's O": 2.07, "its O to the face's Hf": 2.21, "its Cl to the face's H": 2.14}, "its_most_stretched_bond": "Mo–Cl, by 9%", "bader_charge_of_the_bound_molecule_e": -0.22, "binding_energy_eV": {"r²SCAN+rVV10": -1.92, "rev-vdW-DF2": -1.5, "optB88-vdW": -1.7, "HSE06-D3(BJ)": -1.88, "ωB97M-V": -1.86, "spread": "0.42 eV (22%)"}, "vibrations": "calculated", "desorption": {"log10_prefactor_per_second_at_400_C": 18.1, "log10_rate_constant_per_second": {"r²SCAN+rVV10": [0.8, 4.7, 7.1], "rev-vdW-DF2": [4.8, 7.8, 9.7], "optB88-vdW": [3.0, 6.4, 8.5], "HSE06-D3(BJ)": [1.3, 5.0, 7.4], "ωB97M-V": [1.4, 5.1, 7.5], "spread": [4.0, 3.1, 2.6]}}}, "fastest_reaction_by_r²SCAN+rVV10_at_400_C": {"equation": "O–H* + MoO₂Cl₂ → O–MoO₂Cl* + HCl", "doubts": ["Some of these results are doubtful; see the notes after them."], "sort": "exchange of its Cl with the face's O–H", "lengths_at_its_top_Å": {"O–H, parting": 1.37, "H–Cl, forming": 1.44, "Mo–O, forming": 1.89}, "reaction_energy_with_the_by_product_in_the_gas_eV": {"r²SCAN+rVV10": -1.02, "rev-vdW-DF2": -0.77, "optB88-vdW": -0.89, "HSE06-D3(BJ)": -1.1, "ωB97M-V": -1.01, "spread": "0.33 eV (32%)"}, "the_same_with_the_product_settled_to_a_lower_form_which_the_rates_do_not_use_eV": {"r²SCAN+rVV10": -1.22, "rev-vdW-DF2": -0.93, "optB88-vdW": -1.05, "HSE06-D3(BJ)": -1.31, "ωB97M-V": -1.21, "spread": "0.38 eV (31%)"}, "desorption_barrier_of_the_by_product_eV": {"r²SCAN+rVV10": 0.36, "rev-vdW-DF2": 0.33, "optB88-vdW": 0.36, "HSE06-D3(BJ)": 0.38, "ωB97M-V": 0.28, "spread": "0.10 eV (28%)"}, "vibrations": "calculated", "log10_prefactor_per_second_at_400_C": 12.4, "notes_on_the_results": {"doubts": ["An approximate top stands in for its transition state, so its rate is rough.", "Its top is a saddle that a separate search of ours found, and wasn't converged again here."]}}, "other_reactions": [{"equation": "MoO₂Cl₂ → MoO₂Cl* + Cl*", "doubts": ["Some of these results are doubtful; see the notes after them."], "r²SCAN+rVV10": {"reaction_energy_eV": -1.87}, "notes_on_the_results": {"doubts": ["At 400 °C its product mostly falls back.", "One of its bonds parts where no saddle was located, so its saddle is that of another stage.", "Its saddle is very loose, or another motion's."]}}, {"equation": "O–H* + MoO₂Cl₂ → O–MoOCl₂(OH)*", "doubts": ["Some of these results are doubtful; see the notes after them."], "r²SCAN+rVV10": {"reaction_energy_eV": -1.96}, "notes_on_the_results": {"doubts": ["At 400 °C its product mostly falls back.", "Its reaction energy is that of a lower form of the product, to which no way was calculated."]}}], "notes_on_the_results": {"doubts": ["D3's coefficients for Mo switch near these structures, by a step of about 0.09 eV for each such atom, so HSE06-D3(BJ)'s values are less sure."]}}}, "inhibitor_on_the_clean_surfaces": {"oxidised TiN": {"cell": "0.93 nm², 112 atoms before the gas, 3×3 k-points and 540 eV", "doubts": ["Some of these results are doubtful; see the notes after them."], "whole_molecule": {"held_by": "2 hydrogen bonds between its O and the face's H", "shortest_distances_Å": {"its O to the face's H": 1.64}, "bader_charge_of_the_bound_molecule_e": 0.06, "binding_energy_eV": {"r²SCAN+rVV10": -1.26, "rev-vdW-DF2": -1.17, "optB88-vdW": -1.44, "spread": "0.27 eV (21%)"}, "vibrations": "calculated", "desorption": {"log10_prefactor_per_second_at_400_C": 19.1, "log10_rate_constant_per_second": {"r²SCAN+rVV10": [8.2, 10.6, 12.2], "rev-vdW-DF2": [9.0, 11.3, 12.7], "optB88-vdW": [6.4, 9.3, 11.1], "spread": [2.6, 2.0, 1.6]}}}, "fastest_reaction_by_r²SCAN+rVV10_at_400_C": {"equation": "O–H* + Si(nPr)(OMe)₃ → O–Si(nPr)(OMe)₂* + MeOH", "sort": "exchange of its OMe with the face's O–H", "lengths_at_its_top_Å": {"O–H, parting": 1.03, "Si–O, parting": 1.71, "H–O, forming": 1.41, "Si–O, forming": 2.06}, "reaction_energy_with_the_by_product_in_the_gas_eV": {"r²SCAN+rVV10": -0.77, "rev-vdW-DF2": -0.69, "optB88-vdW": -0.91, "spread": "0.22 eV (29%)"}, "desorption_barrier_of_the_by_product_eV": {"r²SCAN+rVV10": 0.61, "rev-vdW-DF2": 0.57, "optB88-vdW": 0.67, "spread": "0.10 eV (16%)"}, "vibrations": "calculated", "log10_prefactor_per_second_at_400_C": 9.4}, "notes_on_the_results": {"doubts": ["One of the face's protons moved to, or well towards, another atom under the bound molecule. The binding includes that, and no barrier to it was searched for."]}}, "HfO₂": {"whole_molecule": {"held_by": "1 bond between its O and the face's Hf and 1 hydrogen bond between its O and the face's H", "shortest_distances_Å": {"its O to the face's Hf": 2.37, "its O to the face's H": 1.99}, "bader_charge_of_the_bound_molecule_e": 0.01, "binding_energy_eV": {"r²SCAN+rVV10": -1.54, "rev-vdW-DF2": -1.2, "optB88-vdW": -1.58, "HSE06-D3(BJ)": -1.63, "ωB97M-V": -1.67, "spread": "0.47 eV (31%)"}, "vibrations": "calculated", "desorption": {"log10_prefactor_per_second_at_400_C": 20.4, "log10_rate_constant_per_second": {"r²SCAN+rVV10": [7.0, 10.0, 11.9], "rev-vdW-DF2": [10.3, 12.6, "at once"], "optB88-vdW": [6.7, 9.8, 11.7], "HSE06-D3(BJ)": [6.2, 9.4, 11.4], "ωB97M-V": [5.7, 9.1, 11.1], "spread": [3.5, null]}}}, "fastest_reaction_by_r²SCAN+rVV10_at_400_C": {"equation": "O–H* + Si(nPr)(OMe)₃ → O–Si(nPr)(OMe)₂* + MeOH", "sort": "exchange of its OMe with the face's O–H", "lengths_at_its_top_Å": {"O–H, parting": 1.24, "Si–O, parting": 1.88, "H–O, forming": 1.19, "Si–O, forming": 1.64}, "reaction_energy_with_the_by_product_in_the_gas_eV": {"r²SCAN+rVV10": -0.8, "rev-vdW-DF2": -0.69, "optB88-vdW": -0.84, "HSE06-D3(BJ)": -0.94, "ωB97M-V": -0.83, "spread": "0.25 eV (31%)"}, "the_same_with_the_product_settled_to_a_lower_form_which_the_rates_do_not_use_eV": {"r²SCAN+rVV10": -1.09, "rev-vdW-DF2": -0.87, "optB88-vdW": -1.13, "HSE06-D3(BJ)": -1.22, "ωB97M-V": -1.2, "spread": "0.35 eV (32%)"}, "desorption_barrier_of_the_by_product_eV": {"r²SCAN+rVV10": 1.14, "rev-vdW-DF2": 1.02, "optB88-vdW": 1.12, "HSE06-D3(BJ)": 1.05, "ωB97M-V": 1.12, "spread": "0.12 eV (11%)"}, "vibrations": "calculated", "log10_prefactor_per_second_at_400_C": 10.8}, "other_reactions": [{"equation": "Si(nPr)(OMe)₃ → Si(nPr)(OMe)₂* + OMe*, with further changes of bonds", "r²SCAN+rVV10": {"reaction_energy_eV": -1.93}, "notes_on_the_results": {"doubts": ["At 400 °C its product mostly falls back.", "Bonds other than its own changed too, and the energies include that.", "A path with a saddle 0.19 eV lower was passed over, for its poorer product or its other stages."]}}]}}, "inhibitor_layers": {"oxidised TiN": {"form": "a layer of SiC₅H₁₃O₂ from Si(nPr)(OMe)₃, held by Si–O bonds, in place of some of the face's H (Si(nPr)(OMe)₃ + H* → SiC₅H₁₃O₂* + CH₄O)", "molecules_in_the_cell": 3, "molecules_per_nm2": 1.8, "height_Å": 4.8, "bonds_to_the_face": {"Si–O": {"for_each_molecule": 1.0, "mean_Å": 1.66}}, "hydrogen_bonds": {"the face's O–H to its O": {"for_each_molecule": 1.3, "mean_Å": 1.71}}, "share_of_the_face_hidden_from_above": 0.82, "widest_opening_from_above_Å": 3.6, "widest_opening_with_one_missing_Å": 6.4, "face's_protons_left_in_the_cell": {"O–H": 4}, "energy_of_adding_the_first_eV": {"r²SCAN+rVV10": -0.8, "rev-vdW-DF2": -0.71, "optB88-vdW": -0.92, "spread": "0.21 eV (26%)"}, "loss_by_heat": {"equation": "C₅H₁₃O₂Si* + H* → C₃H₈ + C₂H₆O₂Si*", "doubts": ["Some of these results are doubtful; see the notes after them."], "reaction_energy_with_the_by_product_in_the_gas_eV": {"r²SCAN+rVV10": 0.55, "rev-vdW-DF2": 0.49, "optB88-vdW": 0.64, "spread": "0.15 eV (27%)"}, "vibrations": "calculated", "log10_rate_per_molecule_per_second": {"r²SCAN+rVV10": [-4.1, -0.2, 2.2], "rev-vdW-DF2": [-3.7, 0.1, 2.5], "optB88-vdW": [-4.0, -0.2, 2.3], "spread": [0.4, 0.3, 0.3]}, "notes_on_the_results": {"doubts": ["A stretch of its way has no located saddle, and a higher one may lie there."]}}, "loss_by_H₂": {"equation": "C₅H₁₃O₃Si* + H₂ → C₅H₁₄O₃Si + H*", "reaction_energy_with_the_by_product_in_the_gas_eV": {"r²SCAN+rVV10": 2.56, "rev-vdW-DF2": 2.38, "optB88-vdW": 2.8, "spread": "0.42 eV (16%)"}, "vibrations": "calculated", "log10_rate_per_molecule_per_second": {"r²SCAN+rVV10": [-20.2, -14.8, -11.5], "rev-vdW-DF2": [-20.1, -14.8, -11.4], "optB88-vdW": [-20.6, -15.2, -11.7], "spread": [0.5, 0.4, 0.3]}}}, "HfO₂": {"form": "a layer of SiC₅H₁₃O₂ from Si(nPr)(OMe)₃, held by Si–O bonds, in place of some of the face's H (Si(nPr)(OMe)₃ + H* → SiC₅H₁₃O₂* + CH₄O)", "molecules_in_the_cell": 3, "molecules_per_nm2": 2.5, "bonds_to_the_face": {"Si–O": {"for_each_molecule": 1.0, "mean_Å": 1.61}, "O–Hf": {"for_each_molecule": 0.7, "mean_Å": 2.52}}, "hydrogen_bonds": {"the face's O–H to its O": {"for_each_molecule": 0.7, "mean_Å": 1.82}}, "share_of_the_face_hidden_from_above": 0.96, "widest_opening_from_above_Å": 1.4, "widest_opening_with_one_missing_Å": 4.1, "face's_protons_left_in_the_cell": {"O–H": 5}, "energy_of_adding_the_first_eV": {"r²SCAN+rVV10": -1.0, "rev-vdW-DF2": -0.85, "optB88-vdW": -1.1, "HSE06-D3(BJ)": -1.19, "ωB97M-V": -1.07, "spread": "0.34 eV (34%)"}, "loss_by_heat": {"equation": "C₅H₁₃O₃Si* + H* → C₅H₁₄O₃Si", "doubts": ["Some of these results are doubtful; see the notes after them."], "reaction_energy_with_the_by_product_in_the_gas_eV": {"r²SCAN+rVV10": 2.25, "rev-vdW-DF2": 1.91, "optB88-vdW": 2.3, "HSE06-D3(BJ)": 2.2, "ωB97M-V": 2.36, "spread": "0.45 eV (20%)"}, "vibrations": "calculated", "log10_rate_per_molecule_per_second": {"r²SCAN+rVV10": [1.1, 5.6, 7.6], "rev-vdW-DF2": [4.3, 7.2, 8.5], "optB88-vdW": [0.5, 5.3, 7.9], "HSE06-D3(BJ)": [1.6, 5.9, 7.8], "ωB97M-V": [0.0, 4.7, 6.8], "spread": [4.3, 2.5, 1.7]}, "notes_on_the_results": {"doubts": ["A stretch of its way has no located saddle, and a higher one may lie there.", "The layer is crowded, in that its weakest molecule gains 0.5 eV less than a lone one in r²SCAN+rVV10. Any one molecule's loss can relieve that, so a fast loss may only thin the layer."]}}, "loss_by_H₂": {"equation": "C₅H₁₃O₃Si* + H₂ → C₅H₁₄O₃Si + H*", "doubts": ["Its top is the highest structure on the lowest way through all that DFT's search calculated, and may be no true saddle.", "Some of these results are doubtful; see the notes after them."], "reaction_energy_with_the_by_product_in_the_gas_eV": {"r²SCAN+rVV10": 2.75, "rev-vdW-DF2": 2.48, "optB88-vdW": 2.9, "HSE06-D3(BJ)": 2.59, "ωB97M-V": 2.76, "spread": "0.42 eV (15%)"}, "vibrations": "calculated and estimated", "log10_rate_per_molecule_per_second": {"r²SCAN+rVV10": [-14.3, -8.8, -6.2], "rev-vdW-DF2": [-12.3, -8.6, -6.3], "optB88-vdW": [-15.7, -9.7, -6.7], "HSE06-D3(BJ)": [-12.8, -8.1, -5.9], "ωB97M-V": [-14.5, -9.4, -6.9], "spread": [3.4, 1.6, 1.0]}, "notes_on_the_results": {"doubts": ["An approximate top stands in for its transition state, so its rate is rough.", "Its top has no imaginary vibration among the atoms that were moved, so it's very flat, or needs more of the face to move.", "The layer is crowded, in that its weakest molecule gains 0.5 eV less than a lone one in r²SCAN+rVV10. Any one molecule's loss can relieve that, so a fast loss may only thin the layer."]}}}}, "precursor_on_a_full_layer": {"oxidised TiN": {"note": "These take the layer as given, though r²SCAN+rVV10 doesn't show it to stay at 400 or 550 °C.", "cell": "1.62 nm², with 256 atoms in the slab and its layer, 2×2 k-points and a cutoff of 540 eV", "doubts": ["Some of these results are doubtful; see the notes after them."], "whole_molecule": {"held_by": "the charge that it has traded with the surface, with no bond or hydrogen bond, going by distances", "shortest_distances_Å": {"its O to an inhibitor's H": 2.26}, "height_of_its_Mo_above_the_undisturbed_layer's_highest_heavy_atom_Å": -1.3, "bader_charge_of_the_bound_molecule_e": -0.5, "binding_energy_eV": {"r²SCAN+rVV10": -0.92, "rev-vdW-DF2": -0.66, "optB88-vdW": -0.94, "spread": "0.28 eV (30%)"}, "vibrations": "estimated", "desorption": {"log10_prefactor_per_second_at_400_C": 16.4, "log10_rate_constant_per_second": {"r²SCAN+rVV10": [9.0, 10.7, 11.7], "rev-vdW-DF2": [11.4, 12.6, "at once"], "optB88-vdW": [8.7, 10.5, 11.5], "spread": [2.7, 2.1, null]}}}, "notes_on_the_results": {"doubts": ["The bound precursor is partly or wholly an ion, with no bond to the face or the layer. Such ions repel, so this binding holds only for about one to a cell, and doesn't show that they would fill the sites. No hybrid checked that transfer of charge, which semilocal functionals tend to overstate."]}}, "HfO₂": {"note": "These take the layer as given, though r²SCAN+rVV10 doesn't show it to stay at 250 or 400 or 550 °C.", "doubts": ["Some of these results are doubtful; see the notes after them."], "not_searched": ["The clean face's reaction O–H* + MoO₂Cl₂ → O–MoOCl₂(OH)* wasn't searched here."], "whole_molecule": {"held_by": "no bond or hydrogen bond, going by distances", "shortest_distances_Å": {"its Mo to an inhibitor's H": 2.92}, "height_of_its_Mo_above_the_undisturbed_layer's_highest_heavy_atom_Å": 0.9, "bader_charge_of_the_bound_molecule_e": -0.02, "binding_energy_eV": {"r²SCAN+rVV10": -0.39, "rev-vdW-DF2": -0.34, "optB88-vdW": -0.52, "HSE06-D3(BJ)": -0.49, "spread": "0.18 eV (46%)"}, "vibrations": "estimated", "desorption": {"log10_rate_constant_per_second": {"r²SCAN+rVV10": ["at once", "at once", "at once"], "rev-vdW-DF2": ["at once", "at once", "at once"], "optB88-vdW": [12.8, "at once", "at once"], "HSE06-D3(BJ)": ["at once", "at once", "at once"]}}}, "other_reactions": [{"equation": "O–[C₅H₁₃O₂Si]* + MoO₂Cl₂ → O–MoOCl₂(O[C₅H₁₃O₂Si])*, where the inhibitor's group is in square brackets", "doubts": ["Some of these results are doubtful; see the notes after them."], "notes_on_the_results": {"doubts": ["At 400 °C its product mostly falls back.", "Its saddle wasn't followed down to the reactants and the products.", "Other bonds changed too, or an inhibitor was pushed up, and the energies include that."]}}], "notes_on_the_results": {"doubts": ["D3's coefficients for Mo switch near these structures, by a step of about 0.14 eV for each such atom, so HSE06-D3(BJ)'s values are less sure."]}}}, "precursor_on_a_layer_with_one_molecule_missing": {"oxidised TiN": {"note": "These take the layer as given, though r²SCAN+rVV10 doesn't show it to stay at 400 or 550 °C.", "cell": "1.62 nm², with 236 atoms in the slab and its layer, 2×2 k-points and a cutoff of 540 eV", "not_searched": ["No further reaction was searched, since in the learned potential the precursor reacts freely with the face itself."], "whole_molecule": "No adsorbed state in which it stays whole is given.", "notes_on_the_results": {"doubts": ["No sound bound state of the whole precursor was found."]}}, "HfO₂": {"note": "These take the layer as given, though r²SCAN+rVV10 doesn't show it to stay at 250 or 400 or 550 °C.", "doubts": ["Some of these results are doubtful; see the notes after them."], "not_searched": ["The clean face's reaction O–H* + MoO₂Cl₂ → O–MoOCl₂(OH)* wasn't searched here."], "whole_molecule": {"held_by": "bonding of its Mo to the face's O, bonding of its O to the face's Hf and hydrogen bonding of its Cl to the face's H", "shortest_distances_Å": {"its Cl to the face's H": 2.51, "its O to the face's Hf": 2.29, "its Mo to the face's O": 2.01}, "height_of_its_Mo_above_the_undisturbed_layer's_highest_heavy_atom_Å": -2.4, "bader_charge_of_the_bound_molecule_e": -0.24, "binding_energy_eV": {"r²SCAN+rVV10": -1.52, "rev-vdW-DF2": -1.27, "optB88-vdW": -1.56, "HSE06-D3(BJ)": -1.64, "ωB97M-V": -1.52, "spread": "0.37 eV (24%)"}, "vibrations": "estimated", "desorption": {"log10_prefactor_per_second_at_400_C": 17.2, "log10_rate_constant_per_second": {"r²SCAN+rVV10": [2.5, 5.8, 7.9], "rev-vdW-DF2": [5.0, 7.7, 9.4], "optB88-vdW": [2.1, 5.5, 7.6], "HSE06-D3(BJ)": [1.3, 4.9, 7.1], "ωB97M-V": [2.5, 5.8, 7.9], "spread": [3.7, 2.8, 2.3]}}}, "other_reactions": [{"equation": "O–[C₅H₁₃O₂Si]* + MoO₂Cl₂ → O–MoO₂Cl* + [C₅H₁₃O₂Si]Cl*, where the inhibitor's group is in square brackets", "doubts": ["Some of these results are doubtful; see the notes after them."], "r²SCAN+rVV10": {"reaction_energy_eV": -0.91}, "notes_on_the_results": {"doubts": ["At 400 °C its product mostly falls back.", "Other bonds changed too, or an inhibitor was pushed up, and the energies include that."]}}], "notes_on_the_results": {"doubts": ["Other bonds changed too, or an inhibitor was pushed up, and the energies include that.", "D3's coefficients for Mo switch near these structures, by a step of about 0.13 eV for each such atom, so HSE06-D3(BJ)'s values are less sure."]}}}, "comparison": {"about": "These are calculated steps on ideal slabs, and no forecast of whether or where a film grows, even where the methods agree. A rule that we built on such steps called 22 of 50 published cases of selective deposition rightly (44%), where always saying “no selectivity” gets 25. What follows comes from the same states as the rates above. The precursor's uptake is how often an empty site gains it for at least a second. Where the bound molecule stays that long, every collision is assumed to count, less any that a calculated saddle before that state turns back. Otherwise it's the collisions times the chance of its likeliest reaction that leaves its central atom there. It has a range where a product can fall back or carry that atom off, or where the whole molecule, if it ignored its neighbours, would fill most sites but leaves within a second, as the further step that uses that state up takes a second or no time. Where r²SCAN+rVV10 has a by-product leave within that second, its calculated exit is the further step, and gives no range. By our own criterion the inhibitor stays where a lone molecule takes the layer's form within 100 s at 100 Pa, and then can't return to the gas within a second. A form that loses an H to a metal, or an acidic one to a bare metallic nitride's N or a metal's adsorbed O (whose hop to the metal is assumed), stays instead unless it's over 0.2 eV uphill in free energy, with that H adsorbed or gone as H₂ at 0.1 Pa, and always where we lack the H's energy. The layer is then taken to be complete, unless heat removes one of its molecules, or takes one over the top of a scission on a metal (other than a β hydrogen's), within a second, which may only thin it, and the precursor then has no rate. Nor has it where a form that wouldn't last crosses such a top, or loses one of two fragments other than H, sooner than it returns to the gas. Otherwise, where no form stays the surface is taken to be clean, though a few molecules may still break there, and where only another form does, whose layer wasn't calculated, the precursor has no rate. A layer is full by our own cut-off on what a further molecule gains, and a missing molecule's site is as it was before the inhibitor came. Further bonds, cross-links and reactions of a molecule's leftover ligands are left out, and only a few sorts of loss were searched. A form that has given off a by-product is assumed not to return, though on a hydroxylated oxide it might, by taking a neighbouring OH's proton.", "the_inhibitor's_fate": {"oxidised TiN": {"r²SCAN+rVV10": ["stays", "reacts too slowly to stay", "reacts too slowly to stay"], "rev-vdW-DF2": ["reacts too slowly to stay", "reacts too slowly to stay", "reacts too slowly to stay"], "optB88-vdW": ["stays", "stays", "reacts too slowly to stay"]}, "HfO₂": {"r²SCAN+rVV10": ["thins or decomposes", "thins or decomposes", "thins or decomposes"], "rev-vdW-DF2": ["thins or decomposes", "thins or decomposes", "thins or decomposes"], "optB88-vdW": ["thins or decomposes", "thins or decomposes", "thins or decomposes"], "HSE06-D3(BJ)": ["thins or decomposes", "thins or decomposes", "thins or decomposes"], "ωB97M-V": ["stays", "thins or decomposes", "thins or decomposes"]}}, "log10_of_the_precursor's_uptake_on_oxidised TiN_over_that_on_HfO₂": {"without the inhibitor": {"r²SCAN+rVV10": ["-1.5 to 0.0", "-2.2 to 0.0", "-2.6 to 0.0"], "rev-vdW-DF2": ["-2.8 to 0.0", "-3.2 to 0.0", "-3.3 to 0.1"], "optB88-vdW": ["-1.2 to 0.0", "-1.9 to 0.0", "-2.4 to 0.0"], "spread": [1.6, 1.3, 0.9]}}, "at_400_C": {"the inhibitor": "By r²SCAN+rVV10, on oxidised TiN the inhibitor reacts too slowly to stay, and on HfO₂ it thins or decomposes. On oxidised TiN the inhibitor would react in about 10^2.3 s, so a longer dose or a slightly lower barrier would leave some of it. On oxidised TiN that is the result of our closed, ordered layer of O, and a disordered oxide may well take the inhibitor up. On HfO₂ heat removes a better-held molecule of the layer in very roughly 10^-6 s (C₅H₁₃O₃Si* + H* → C₅H₁₄O₃Si, +2.2 eV). What that leaves can differ from the calculated gap. By optB88-vdW, on oxidised TiN it stays.", "without the inhibitor": "By r²SCAN+rVV10, on oxidised TiN the precursor is taken up by reacting (O–H* + MoO₂Cl₂ → O–MoO₂Cl* + HCl), at about 10^2 s⁻¹, or at about 10^4 s⁻¹ if the product of another path (O–H* + MoO₂Cl₂ → O–MoOCl₂(OH)* (one of its paths)), which can fall back, is used up at once. On oxidised TiN that reaction may have an easier way than the one that is given, so the rate may be too low. On HfO₂ the precursor is taken up by reacting (O–H* + MoO₂Cl₂ → O–MoO₂Cl* + HCl), at very roughly 10^4 s⁻¹. On HfO₂ the top is approximate, so the rate is rough. Its calculated uptake is left undecided between the two by all 3 methods. It's over 1 s⁻¹ on both by all 3 methods."}}}